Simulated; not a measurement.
{"formula": "WSeS", "space_group": "P-3m1", "property": "band gap", "method": {"name": "HSE06, without phonons or spin–orbit coupling, but for the values that name the coupling", "program": "dft", "known_error": "In our tests on 150 semiconductors to which it gave 1 to 4 eV, HSE06 missed the measured gap by 0.3 eV on average, and was up to about 1 eV too narrow in ionic ones."}, "notes": ["The change that spin–orbit coupling makes to the gap is from HSE06 made self-consistent with it.", "In our tests on 16 gaps under 4 eV, HSE06 with the coupling was 0.2 eV narrower than measured on average, and it can be 1 eV narrower in an ionic crystal."], "structure": {"cell": {"a": 3.232, "c": 25.659}, "sites": [["W", "2d", "1/3", "2/3", 0.1207], ["W", "2d", "1/3", "2/3", 0.6293], ["Se", "2d", "1/3", "2/3", 0.3048], ["Se", "2d", "1/3", "2/3", 0.4365], ["S", "2d", "1/3", "2/3", 0.8191], ["S", "2d", "1/3", "2/3", 0.9393]], "relaxed_in": "r²SCAN+rVV10", "starting_structure": "a calculated one from the Alexandria database"}, "values": {"band_gap_eV": 1.18, "gap_type": "indirect", "valence_top_at": "Γ", "conduction_bottom_at": "K", "least_direct_gap_eV": 1.22, "least_direct_gap_at": "K", "band_gap_with_spin_orbit_eV": 0.96, "gap_type_with_spin_orbit": "direct, or nearly so", "least_direct_gap_with_spin_orbit_eV": 0.96}, "measured": ["Measured on WSeS (P3m1): optical gap 1.9 eV (film, 1 layer, 0 K, photoluminescence).", "Measured on WSeS (alloy, P63/mmc): optical gap 1.77 eV (1 layer, micro-photoluminescence peak).", "Measured on WSSe (P3m1): optical gap 1.84 eV (film, 1 layer, photoluminescence band centre)."], "ground_state": {"method": "r²SCAN+rVV10", "program": "dft", "energy_above_hull_meV_per_atom": 13, "band_gap_eV": 0.85, "band_gap_with_spin_orbit_eV": 0.74, "magnetic_order": "none"}, "run_times": {"this_property": ["HSE06 single point with band energies, 2 runs (12 atoms): 12 s (25 k-points, bands at 1 k-point) and 49 s (144 k-points, bands at 3 k-points) on 16 vCPUs (AMD EPYC).", "HSE06 single point (12 atoms, 144 k-points): 82 s on 16 vCPUs (AMD EPYC).", "HSE06+SOC single point with band energies (12 atoms, 25 k-points, bands at 1 k-point): 2.2 min on 16 vCPUs (Intel Xeon).", "Together these used 74 vCPU-minutes."]}}